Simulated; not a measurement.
{"formula": "RbNaCa2Nb4O13", "space_group": "P4/mmm", "property": "spin–orbit splittings at the band edges", "method": {"name": "r²SCAN with spin–orbit coupling", "program": "dft", "known_error": "In our tests on 11 semiconductors with no atom heavier than tellurium, r²SCAN's split-off energies were typically 5% under the measured ones (in Carrier and Wei, arXiv:cond-mat/0403409), while its gaps are usually too narrow, and its spin splittings have had only one test against measurement (Sakano et al., arXiv:1205.3005)."}, "notes": ["The bands, and so the gap, were made self-consistent with spin–orbit coupling, with no atom moved.", "The crystal has an inversion, which with time reversal keeps every level twofold, so no band's spins are split.", "The remaining notes are on the crystal's structure and ground state.", "The gap in r²SCAN is typically 20 to 30% too narrow, by our tests."], "structure": {"cell": {"a": 3.921, "c": 18.962}, "sites": [["Rb", "1a", 0, 0, 0], ["Na", "1b", 0, 0, 0.5], ["Ca", "2g", 0, 0, 0.2787], ["Nb", "2h", 0.5, 0.5, 0.1728], ["Nb", "2h", 0.5, 0.5, 0.3945], ["O", "1d", 0.5, 0.5, 0.5], ["O", "2h", 0.5, 0.5, 0.0796], ["O", "2h", 0.5, 0.5, 0.2933], ["O", "4i", 0, 0.5, 0.1953], ["O", "4i", 0, 0.5, 0.3937]], "relaxed_in": "r²SCAN", "starting_structure": "a calculated one from the Materials Project"}, "values": {"r²SCAN_gap_without_the_coupling_eV": 2.09, "r²SCAN_gap_with_the_coupling_eV": 2.09, "valence_top_at": "M", "conduction_bottom_at": "Γ", "valence_spin_splitting_meV": 0, "valence_spin_splitting_coefficient_α_eV_Å": 0, "conduction_spin_splitting_meV": 0, "conduction_spin_splitting_coefficient_α_eV_Å": 0}, "ground_state": {"method": "r²SCAN", "program": "dft", "energy_above_hull_meV_per_atom": 41, "magnetic_order": "none"}, "notes_on_the_results": {"notes": ["Without the coupling, neither edge is a threefold level that lies clear of the other bands, so no split-off energy is given."]}, "run_times": {"this_property": ["r²SCAN+SOC single point with band energies (21 atoms, 32 k-points, with a search for the band edges over many further k-points): 18 s on 16 vCPUs (Intel Xeon)."]}}